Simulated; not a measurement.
{"material": "amorphous Al₀.₉Si₀.₁O₁.₅₅ on monolayer MoS₂", "family": "amorphous insulators on monolayer channels", "design": {"channel": "MoS2", "host": "Al", "guest": "Si", "share": 0.1, "nitrogen": 0}, "what": "one cell of amorphous Al₀.₉Si₀.₁O₁.₅₅", "formula": "Al44O76Si5", "method": "Quenched from the melt with the learned potential PET-MAD, which also gave the vibrations, and relaxed with its cell in r²SCAN (our DFT code). The gap with vibrations is from one snapshot, so its difference from the gap at rest is noisy. A gap is at Γ. It passes over one filled level for every 20 anions, and up to as many empty ones that are spread over fewer than ten atoms. Our DFT code is version 0.2.0, and VASP is version 6.6.1, in our patched build r10. PET-MAD gives forces in two ways, as the gradient of its energy and by a quicker direct prediction, which needn't agree with it. This cell was quenched with the gradient, and the glasses in the method's own check against measurements with the direct forces. The optical permittivity is from r²SCAN in VASP.", "check_against_measurements": {"summary": "This method failed its check, against 20 barriers for holes by photoemission on MoS₂ and WS₂ of one or more layers. A change of insulator was 1.31 eV off (root mean square), where 0.5 was allowed and predicting no change gives 1.28. The values were 1.0 eV off, and the worst, one each of TiO₂ and ZnO, 2.5 eV. Three changes of channel on silica were 0.95 eV off, against 0.57. Six conduction edges by internal photoemission were from 0.4 eV too low to 1.4 eV too high. These figures are from before hydrogen was tethered to the anions in the melt. The channel's gap, which the barrier for electrons subtracts, is unchecked, as are the density, the permittivity and the bonds.", "properties": {}}, "caveats": ["By our own rule, a cell is partly crystallised if its cations' strongest Bragg peak is over half a perfect crystal's. Glassy ones have 0.15 to 0.4 of it, and some lie between.", "The hybrid's gaps of these glasses can miss those of real films by about 2 eV either way. Silica's is 9.9 eV against a measured 8.9 (Afanas'ev and Stesmans, 2000)."], "quench_ps": 14.1, "partly_crystallised": false, "density_g_cm3": 2.954, "optical_permittivity_zz": 2.639, "gap_ev": {"r2scan": 4.526, "hse06": 5.613, "dielectric_dependent_pbe0": 7.676, "dielectric_dependent_pbe0_with_vibrations": 7.405}, "cations": {"Al": {"anions_around": 4.591, "median_bond_angstrom": 1.812}, "Si": {"anions_around": 4.0, "median_bond_angstrom": 1.618}}, "largest_force_left_ev_angstrom": 0.034, "structure_from_learned_potential": {"lattice_angstrom": [[11.257, 0.0, 0.0], [0.0, 11.257, 0.0], [0.0, 0.0, 11.257]], "sites_fractional": [["Al", 0.1155, 0.8254, 0.8177], ["O", 0.4883, 0.6664, 0.5915], ["O", 0.5633, 0.4474, 0.9132], ["O", 0.3426, 0.9541, 0.4149], ["Al", 0.5408, 0.6243, 0.7326], ["O", 0.0956, 0.3414, 0.3199], ["O", 0.8467, 0.5067, 0.8612], ["Al", 0.5917, 0.2262, 0.0287], ["O", 0.8166, 0.3676, 0.6414], ["Si", 0.8281, 0.474, 0.35], ["Al", 0.6816, 0.7471, 0.0731], ["O", 0.1896, 0.5013, 0.8966], ["O", 0.9861, 0.5098, 0.6645], ["Al", 0.3706, 0.0396, 0.1545], ["O", 0.2465, 0.0836, 0.5798], ["Al", 0.718, 0.7727, 0.6171], ["O", 0.7871, 0.7365, 0.4703], ["O", 0.7529, 0.2811, 0.8764], ["O", 0.0459, 0.0665, 0.6744], ["O", 0.7726, 0.9531, 0.8484], ["O", 0.8263, 0.3323, 0.3087], ["Al", 0.4664, 0.4103, 0.3234], ["O", 0.4813, 0.7216, 0.3634], ["Si", 0.4112, 0.6462, 0.4714], ["O", 0.5201, 0.0759, 0.3987], ["Al", 0.6357, 0.8822, 0.8631], ["O", 0.7035, 0.5391, 0.3591], ["O", 0.6542, 0.3472, 0.1041], ["Al", 0.2139, 0.0588, 0.7268], ["O", 0.1211, 0.1276, 0.3927], ["Al", 0.2854, 0.1671, 0.9242], ["Al", 0.6349, 0.1726, 0.3474], ["O", 0.4187, 0.5079, 0.4365], ["Al", 0.6284, 0.016, 0.5248], ["Al", 0.2076, 0.985, 0.3277], ["O", 0.1236, 0.8585, 0.3742], ["Al", 0.4001, 0.661, 0.9862], ["Al", 0.8878, 0.3598, 0.9006], ["O", 0.9127, 0.5101, 0.2338], ["O", 0.6842, 0.7491, 0.2327], ["Al", 0.9023, 0.6457, 0.5245], ["Al", 0.9832, 0.3524, 0.6326], ["Al", 0.2962, 0.4031, 0.1112], ["O", 0.5543, 0.6591, 0.0317], ["O", 0.1381, 0.2981, 0.6148], ["Al", 0.6063, 0.0122, 0.1149], ["O", 0.1539, 0.1408, 0.8547], ["Al", 0.0103, 0.1519, 0.807], ["O", 0.1623, 0.6866, 0.761], ["Al", 0.238, 0.2512, 0.3382], ["O", 0.4095, 0.6243, 0.8252], ["O", 0.7052, 0.071, 0.2341], ["O", 0.1535, 0.469, 0.123], ["O", 0.0521, 0.6977, 0.5272], ["Si", 0.1408, 0.5675, 0.0126], ["O", 0.7173, 0.143, 0.4867], ["Al", 0.1059, 0.604, 0.6429], ["O", 0.4994, 0.0534, 0.612], ["Al", 0.7837, 0.1178, 0.8858], ["O", 0.278, 0.703, 0.4755], ["O", 0.9676, 0.8694, 0.784], ["O", 0.361, 0.8176, 0.9715], ["Al", 0.809, 0.5133, 0.7087], ["O", 0.2428, 0.917, 0.7863], ["Al", 0.9159, 0.9059, 0.9578], ["O", 0.9331, 0.0778, 0.9181], ["Al", 0.8054, 0.3953, 0.1426], ["Al", 0.069, 0.4877, 0.2594], ["O", 0.331, 0.3592, 0.2537], ["O", 0.1232, 0.6185, 0.3206], ["O", 0.6843, 0.1049, 0.0032], ["O", 0.2365, 0.6714, 0.0527], ["O", 0.3898, 0.4974, 0.0274], ["O", 0.9101, 0.5061, 0.46], ["O", 0.2334, 0.5162, 0.6254], ["O", 0.0873, 0.8557, 0.9727], ["O", 0.8651, 0.9496, 0.1012], ["O", 0.3522, 0.1251, 0.7853], ["O", 0.4992, 0.1367, 0.1179], ["O", 0.4882, 0.9354, 0.2016], ["O", 0.9828, 0.303, 0.7911], ["Si", 0.149, 0.7256, 0.4116], ["Al", 0.5886, 0.4995, 0.0643], ["O", 0.0097, 0.6145, 0.0141], ["Al", 0.5955, 0.6298, 0.294], ["Al", 0.8608, 0.6041, 0.984], ["Al", 0.4167, 0.3831, 0.9031], ["O", 0.9563, 0.2362, 0.513], ["O", 0.5186, 0.9815, 0.8322], ["O", 0.9157, 0.3526, 0.048], ["Al", 0.7566, 0.2249, 0.6154], ["Al", 0.4794, 0.904, 0.3536], ["O", 0.828, 0.126, 0.72], ["O", 0.3304, 0.2663, 0.4784], ["O", 0.7471, 0.5461, 0.0809], ["O", 0.822, 0.6618, 0.6612], ["O", 0.6182, 0.8852, 0.4346], ["O", 0.6221, 0.8817, 0.0206], ["O", 0.6262, 0.7607, 0.7551], ["O", 0.5137, 0.2436, 0.8877], ["O", 0.5232, 0.5176, 0.2147], ["Al", 0.5066, 0.1288, 0.7541], ["Al", 0.8665, 0.9707, 0.714], ["O", 0.2869, 0.1232, 0.2581], ["O", 0.8137, 0.7527, 0.9804], ["Al", 0.2195, 0.8326, 0.0591], ["O", 0.6133, 0.2393, 0.6921], ["Al", 0.9733, 0.2361, 0.3513], ["O", 0.6454, 0.5026, 0.7189], ["Al", 0.278, 0.5491, 0.7767], ["Al", 0.7456, 0.8303, 0.356], ["Al", 0.2816, 0.362, 0.607], ["Al", 0.6315, 0.3564, 0.8016], ["O", 0.3117, 0.2979, 0.9963], ["O", 0.2471, 0.921, 0.182], ["O", 0.3576, 0.3958, 0.7546], ["O", 0.9342, 0.1336, 0.2438], ["O", 0.7484, 0.9273, 0.6158], ["Al", 0.1007, 0.1531, 0.5472], ["O", 0.5735, 0.3084, 0.3469], ["Si", 0.8508, 0.0222, 0.2229], ["O", 0.8559, 0.9288, 0.3313], ["Al", 0.3719, 0.9441, 0.8807], ["Al", 0.386, 0.0911, 0.4978], ["O", 0.325, 0.0394, 0.9998]]}, "structure_after_r2scan": {"lattice_angstrom": [[10.971, 0.047, 0.099], [0.047, 11.187, -0.371], [0.099, -0.371, 11.662]], "sites_fractional": [["Al", 0.1117, 0.8256, 0.8122], ["O", 0.5216, 0.677, 0.5914], ["O", 0.5616, 0.452, 0.9098], ["O", 0.3443, 0.9731, 0.4104], ["Al", 0.539, 0.6182, 0.7419], ["O", 0.0978, 0.331, 0.3328], ["O", 0.8499, 0.5159, 0.8466], ["Al", 0.5855, 0.2338, 0.0279], ["O", 0.816, 0.3622, 0.6432], ["Si", 0.8172, 0.4405, 0.3576], ["Al", 0.6795, 0.7531, 0.0737], ["O", 0.1816, 0.5053, 0.9074], ["O", 0.9832, 0.5094, 0.6541], ["Al", 0.359, 0.0493, 0.1505], ["O", 0.2622, 0.1026, 0.5933], ["Al", 0.6799, 0.754, 0.6063], ["O", 0.7822, 0.7388, 0.4574], ["O", 0.7597, 0.2821, 0.8722], ["O", 0.0622, 0.0566, 0.6704], ["O", 0.7647, 0.9561, 0.8529], ["O", 0.8163, 0.2965, 0.367], ["Al", 0.4806, 0.4196, 0.3171], ["O", 0.4977, 0.7141, 0.3731], ["Si", 0.4299, 0.6474, 0.4745], ["O", 0.5284, 0.0984, 0.4086], ["Al", 0.6336, 0.8739, 0.8755], ["O", 0.6993, 0.5244, 0.358], ["O", 0.6558, 0.362, 0.0919], ["Al", 0.219, 0.0574, 0.7271], ["O", 0.1116, 0.1054, 0.4058], ["Al", 0.2723, 0.1674, 0.9304], ["Al", 0.6646, 0.1878, 0.362], ["O", 0.435, 0.5058, 0.4436], ["Al", 0.6291, 0.0143, 0.528], ["Al", 0.2038, 0.9826, 0.33], ["O", 0.1385, 0.8454, 0.3762], ["Al", 0.3915, 0.667, 0.9854], ["Al", 0.8943, 0.3685, 0.8812], ["O", 0.8972, 0.4556, 0.2345], ["O", 0.6926, 0.747, 0.2274], ["Al", 0.8949, 0.6456, 0.5099], ["Al", 0.9858, 0.3494, 0.6325], ["Al", 0.2978, 0.4098, 0.1163], ["O", 0.5457, 0.6693, 0.0329], ["O", 0.1395, 0.301, 0.6049], ["Al", 0.6076, 0.0281, 0.1173], ["O", 0.1484, 0.1481, 0.8485], ["Al", 0.0026, 0.1417, 0.7948], ["O", 0.1534, 0.679, 0.7632], ["Al", 0.2538, 0.2672, 0.3395], ["O", 0.4011, 0.6196, 0.8271], ["O", 0.7099, 0.0764, 0.2375], ["O", 0.1482, 0.4731, 0.1314], ["O", 0.0521, 0.696, 0.5289], ["Si", 0.1333, 0.5699, 0.0271], ["O", 0.7295, 0.1299, 0.495], ["Al", 0.1059, 0.6028, 0.6362], ["O", 0.4962, 0.0499, 0.6127], ["Al", 0.784, 0.121, 0.8915], ["O", 0.2883, 0.6978, 0.4861], ["O", 0.9611, 0.864, 0.776], ["O", 0.3516, 0.822, 0.9645], ["Al", 0.8045, 0.5135, 0.6994], ["O", 0.241, 0.9135, 0.7809], ["Al", 0.9144, 0.914, 0.9531], ["O", 0.9359, 0.0791, 0.9162], ["Al", 0.8069, 0.4204, 0.1087], ["Al", 0.0616, 0.4716, 0.2718], ["O", 0.3359, 0.3726, 0.2539], ["O", 0.1252, 0.6029, 0.3322], ["O", 0.6907, 0.1174, 0.0124], ["O", 0.2312, 0.6792, 0.059], ["O", 0.3893, 0.5021, 0.0312], ["O", 0.9164, 0.5042, 0.4414], ["O", 0.2398, 0.5146, 0.6304], ["O", 0.0809, 0.8592, 0.963], ["O", 0.8676, 0.9543, 0.0953], ["O", 0.3556, 0.1107, 0.8027], ["O", 0.4893, 0.1453, 0.108], ["O", 0.4842, 0.9557, 0.1994], ["O", 0.9869, 0.2973, 0.7773], ["Si", 0.1576, 0.7164, 0.4189], ["Al", 0.5775, 0.5105, 0.0582], ["O", 0.9999, 0.6228, 0.0324], ["Al", 0.6093, 0.6306, 0.293], ["Al", 0.8606, 0.616, 0.9687], ["Al", 0.4116, 0.3835, 0.9027], ["O", 0.9535, 0.2182, 0.5303], ["O", 0.5202, 0.9745, 0.8353], ["O", 0.926, 0.3755, 0.0216], ["Al", 0.7778, 0.2104, 0.6193], ["Al", 0.4884, 0.9501, 0.3456], ["O", 0.8395, 0.1095, 0.7221], ["O", 0.337, 0.2716, 0.4768], ["O", 0.7467, 0.5638, 0.0672], ["O", 0.8001, 0.6512, 0.6363], ["O", 0.6213, 0.9007, 0.4151], ["O", 0.6206, 0.8901, 0.0282], ["O", 0.6246, 0.7499, 0.7719], ["O", 0.5173, 0.2451, 0.8872], ["O", 0.5267, 0.525, 0.2106], ["Al", 0.511, 0.1173, 0.7574], ["Al", 0.8434, 0.9484, 0.7169], ["O", 0.2801, 0.1331, 0.2603], ["O", 0.8069, 0.7623, 0.9681], ["Al", 0.2103, 0.8424, 0.0539], ["O", 0.6244, 0.2221, 0.6987], ["Al", 0.9802, 0.2138, 0.371], ["O", 0.6381, 0.4918, 0.7188], ["Al", 0.2632, 0.5455, 0.7837], ["Al", 0.7529, 0.8336, 0.349], ["Al", 0.2851, 0.3594, 0.6101], ["Al", 0.6327, 0.3501, 0.8019], ["O", 0.3091, 0.3018, 0.999], ["O", 0.2358, 0.928, 0.1804], ["O", 0.3491, 0.388, 0.7597], ["O", 0.9457, 0.1325, 0.244], ["O", 0.7223, 0.9107, 0.6204], ["Al", 0.1073, 0.1449, 0.5543], ["O", 0.5787, 0.306, 0.3282], ["Si", 0.857, 0.0229, 0.2189], ["O", 0.8669, 0.927, 0.3164], ["Al", 0.366, 0.9483, 0.8796], ["Al", 0.3912, 0.1069, 0.5018], ["O", 0.3047, 0.0406, 0.0034]]}, "run_times": ["r²SCAN and HSE06 on the channel in our DFT code, 2 runs (3 to 12 atoms): 8 to 30 s each on 16 vCPUs (AMD EPYC, Intel Xeon).", "melt and quench of the film with PET-MAD, 16 runs (147 atoms): 881 to 2,013 s each on 4 vCPUs (Intel Xeon).", "relaxation of the sheet on the film with PET-MAD and D3, 16 runs (183 atoms): 422 to 798 s each on 4 vCPUs (AMD EPYC).", "r²SCAN+rVV10 relaxation of the stack in our DFT code, 16 runs (183 atoms): 65 to 716 s each on 16 vCPUs (AMD EPYC, Intel Xeon).", "melt, quench and vibrations of the glass with PET-MAD, on its energy's gradient, 6 runs (125 atoms): 4,463 to 4,611 s each on 4 vCPUs (AMD EPYC).", "r²SCAN relaxation of the glass in our DFT code, 6 runs (125 atoms): 143 to 1,448 s each on 16 vCPUs (AMD EPYC, Intel Xeon).", "levels of the glass in our DFT code, once with HSE06 and twice with dielectric-dependent PBE0, 6 runs (125 atoms): 157 to 767 s each on 16 vCPUs (AMD EPYC, Intel Xeon)."]}